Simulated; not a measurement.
{"formula": "Ag2Al2Te3S", "space_group": "C2", "property": "Seebeck coefficient against doping and temperature", "of": {"carriers": "electrons"}, "method": {"name": "Boltzmann equation at a constant relaxation time, on r²SCAN's bands with spin–orbit coupling and without rVV10", "program": "The DFT code and BoltzTraP2 26.3.1", "known_error": "In our only tests with gaps over 1 eV in r²SCAN, on three oxides and TiCoSb, whose gaps reach 2.2 eV, it fell short of all 14 measured coefficients, typically by a third."}, "notes": ["BoltzTraP2 interpolated the bands from 170 k-points that symmetry leaves distinct, and misses further points near the edges by about 3 meV.", "Each mass is that of one parabolic band with as many electrons and the same conductivity or Seebeck coefficient.", "The values without an axis are for grains of all orientations side by side. In so low a symmetry the axes are the conductivity's principal ones, which are found anew at each doping and temperature.", "While one sign of carrier conducts, the coefficient depends on how the relaxation time changes with energy, and not on its length. The second set of values has scattering in proportion to the density of states, which in doped crystals missed measurements by more, nearly always falling short, and sometimes had the wrong sign.", "Doping only moves the Fermi level in the static crystal's bands, which is crude at 10²¹ per cm³. Phonon drag and polarons are left out, and whether the crystal can be so doped or so heated isn't calculated.", "The remaining notes are on the crystal's structure and ground state.", "r²SCAN+rVV10 puts Cu's and Ag's filled d levels too high, so such a compound's gap is typically 0.6 to 1.1 eV too narrow, and can close."], "caution": "Some of these results are doubtful; see the notes after them.", "values": {"net_doping_per_cm3": [1e+18, 1e+19, 1e+20, 1e+21], "seebeck_coefficient_microvolt_per_K": {"300 K": [-279, -112, -31, null], "600 K": [-372, -186, -68, null], "900 K": [-433, -243, -109, null]}, "seebeck_coefficient_with_scattering_by_density_of_states_microvolt_per_K": {"300 K": [-228, -72, -7, null], "600 K": [-314, -132, -14, null], "900 K": [-366, -176, -29, null]}, "seebeck_coefficient_by_axis_microvolt_per_K": {"best conducting": {"300 K": [-279, -111, -30, null], "600 K": [-371, -185, -66, null], "900 K": [-431, -241, -106, null]}, "second": {"300 K": [-280, -112, -31, null], "600 K": [-372, -187, -68, null], "900 K": [-435, -245, -111, null]}, "third": {"300 K": [-279, -111, -32, null], "600 K": [-372, -186, -69, null], "900 K": [-434, -245, -111, null]}}, "conductivity_over_relaxation_time_1e18_per_ohm_m_s": {"300 K": [0.14, 1.3, 9.8, null], "600 K": [0.13, 1.2, 9.5, null], "900 K": [0.12, 1.1, 9.1, null]}, "conductivity_over_relaxation_time_by_axis_1e18_per_ohm_m_s": {"best conducting": {"300 K": [0.15, 1.4, 10, null], "600 K": [0.14, 1.3, 10, null], "900 K": [0.12, 1.2, 9.4, null]}, "second": {"300 K": [0.14, 1.3, 9.6, null], "600 K": [0.13, 1.2, 9.4, null], "900 K": [0.12, 1.1, 9.0, null]}, "third": {"300 K": [0.14, 1.3, 9.4, null], "600 K": [0.13, 1.2, 9.3, null], "900 K": [0.11, 1.1, 8.9, null]}}, "undoped_seebeck_coefficient_microvolt_per_K": {"900 K": -682}, "undoped_seebeck_coefficient_with_scattering_by_density_of_states_microvolt_per_K": {"900 K": -912}, "undoped_seebeck_coefficient_by_axis_microvolt_per_K": {"best conducting": {"900 K": -620}, "second": {"900 K": -725}, "third": {"900 K": -704}}, "undoped_conductivity_over_relaxation_time_1e18_per_ohm_m_s": {"900 K": 0.00017}, "undoped_conductivity_over_relaxation_time_by_axis_1e18_per_ohm_m_s": {"best conducting": {"900 K": 0.00018}, "second": {"900 K": 0.00017}, "third": {"900 K": 0.00016}}, "undoped_carriers_of_each_sign_per_cm3": {"900 K": 1200000000000000.0}, "fermi_level_above_the_conduction_band_bottom_eV": {"300 K": [-0.01, 0.08, 0.34, null], "600 K": [-0.09, 0.05, 0.33, null], "900 K": [-0.19, 0.0, 0.3, null]}, "conductivity_mass_in_electron_masses": {"300 K": [0.2, 0.21, 0.29, null], "600 K": [0.22, 0.23, 0.3, null], "900 K": [0.24, 0.25, 0.31, null]}, "seebeck_mass_in_electron_masses": {"300 K": [0.19, 0.19, 0.22, null], "600 K": [0.19, 0.2, 0.25, null], "900 K": [0.21, 0.21, 0.29, null]}, "highest_power_factor_over_relaxation_time_1e10_W_per_m_K2_s": {"300 K": 2.0, "600 K": 8.2, "900 K": 19}, "doping_at_that_power_factor_per_cm3": {"300 K": 2e+20, "600 K": 3e+20, "900 K": 3e+20}, "seebeck_coefficient_at_that_power_factor_microvolt_per_K": {"300 K": -33, "600 K": -64, "900 K": -93}, "with_a_coefficient_of_at_least_100_microvolt_per_K": {"highest_power_factor_over_relaxation_time_1e10_W_per_m_K2_s": {"300 K": 1.7, "600 K": 4.6, "900 K": 13}, "doping_at_that_power_factor_per_cm3": {"300 K": 7e+18, "600 K": 2e+19, "900 K": 2e+20}, "seebeck_coefficient_at_that_power_factor_microvolt_per_K": {"300 K": -135, "600 K": -134, "900 K": -100}}, "gap_of_these_bands_eV": 1.65}, "structure": {"cell": {"a": 12.931, "b": 6.252, "c": 6.12, "beta": 116.75}, "sites": [["Ag", "4c", 0.1121, 0, 0.8313], ["Al", "4c", 0.1183, 0.4647, 0.3849], ["Te", "2a", 0, 0.7032, 0], ["Te", "4c", 0.2476, 0.2207, 0.2635], ["S", "2b", 0, 0.2751, 0.5]], "relaxed_in": "r²SCAN+rVV10", "starting_structure": "a calculated one, made by putting other elements into a structure from the Materials Project or the Crystallography Open Database and relaxing it with the learned potential PET-OMat"}, "ground_state": {"method": "r²SCAN+rVV10", "program": "dft", "energy_above_hull_meV_per_atom": 37, "magnetic_order": "none"}, "notes_on_the_results": {"notes": ["The bands have a gap of 1.65 eV, against a gap of 1.74 eV without spin–orbit coupling.", "Within 0.3 eV of their bottom, the conduction bands have minima at Γ (one valley).", "The undoped values hang on the gap, and the coefficient above all on the assumption that electrons and holes have the same relaxation time. At 900 K they hold only for a perfect crystal, since a real one's defects can outnumber so few carriers. At 900 K the coefficient can be tens of μV/K off, since the sums count no state over 18 kT from the Fermi level. At 300 and 600 K the gap is too wide for the sums to give them.", "A null Seebeck coefficient at one doping is where the Fermi level would lie over 0.5 eV beyond the gap, which wasn't calculated.", "The highest power factor is sought among the dopings of 10¹⁷ to 10²¹ per cm³ that give the coefficient the carriers' own sign, and leave the Fermi level within 0.5 eV of the gap. At 300, 600 and 900 K it is still rising at one of those limits. At 300, 600 and 900 K its coefficient is under 100 μV/K in size, so the carriers' own conduction of heat would leave a poor thermoelectric."]}, "run_times": {"this_property": ["r²SCAN single point, 2 runs (8 atoms): 8 s (48 k-points) and 11 s (180 k-points) on 4 vCPUs.", "r²SCAN single point with band energies, 2 runs (8 atoms, 48 k-points): 8 s (bands at 5 k-points) and 20 s (bands at 106 k-points) on 4 vCPUs (Intel Xeon 6975P-C).", "r²SCAN+SOC single point with band energies, 3 runs (8 atoms, 48 k-points): from 19 s (bands at 55 k-points) to 26 s (bands at 82 k-points) on 16 vCPUs (AMD EPYC), summing to 70 s.", "BoltzTraP2, band interpolation and Boltzmann transport (8 atoms, 16 bands, 170 irreducible k-points): 8 s on 4 vCPUs (AMD EPYC).", "BoltzTraP2, band interpolation and search for valleys (8 atoms, 16 bands, 170 irreducible k-points): 4 s on 4 vCPUs (AMD EPYC).", "Together these used 23 vCPU-minutes."]}}